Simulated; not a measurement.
{"formula": "K3Mn4F12", "space_group": "Im-3m", "property": "plasma frequency and Fermi velocity", "method": {"name": "r²SCAN+U (U = 1.7 eV on Mn)", "program": "The DFT code and BoltzTraP2 26.3.1", "known_error": "In our tests on 28 metals, its plasma frequencies missed the measured ones by 13% in the median and were mostly too high, most of all in the magnets Fe and FeSn, at 1.7 and 2.6 times the measured."}, "notes": ["BoltzTraP2 interpolated the bands from 35 irreducible k-points. The sums over the Fermi surface are at 300 K, without spin–orbit coupling. The plasma frequency is Drude's, unscreened. All electrons are taken to have one mean free path λ, which isn't calculated. Correlations that make electrons heavier are left out.", "These figures depend on the U, and this method can leave a real Mott insulator metallic.", "These are the figures of the magnetic order that is given, and can change much with that order.", "The remaining notes are on the crystal's structure and ground state.", "r²SCAN+U can choose the wrong magnetic order, or give one to a crystal that really has none."], "caution": "The crystal's structure or ground state is in some doubt; see the notes after the results.", "values": {"plasma_frequency_eV": 1.82, "rms_fermi_velocity_1e5_m_per_s": 3.47, "resistivity_times_mean_free_path_1e-16_ohm_m2": 52.0, "spin_polarisation_of_current_percent": 100}, "structure": {"cell": {"a": 8.222}, "sites": [["K", "6b", 0, 0.5, 0.5], ["Mn", "8c", 0.25, 0.25, 0.25], ["F", "24h", 0, 0.2574, 0.2574]], "relaxed_in": "r²SCAN+U (U = 1.7 eV on Mn)", "starting_structure": "a calculated one from the Alexandria database"}, "ground_state": {"method": "r²SCAN+U", "program": "dft", "energy_above_hull_meV_per_atom": 0, "magnetic_order": "ferromagnetic"}, "notes_on_the_results": {"notes": ["The mean plasma frequency is 1.82 eV for the majority spin and 0.00 eV for the minority spin, which add in squares. In these sums the two spins have 0.15 and 0.00 states per eV and atom. With one relaxation time, the current's spin polarisation is 100%, in favour of the majority spin.", "The remaining notes are on the crystal's structure and ground state.", "The crystal comes out as a metal with its U, which suits insulators: a U favours moments, and an order of charges or orbitals that would open a gap can be missed."]}, "run_times": {"this_property": ["r²SCAN+U single point with band energies, 3 runs (19 atoms, 8×8×8 k-mesh, spin-polarised): from 20 s (bands at 20 k-points) to 1.7 min (bands at 320 k-points) on 16 vCPUs (Intel Xeon), summing to 2.6 min.", "BoltzTraP2, band interpolation and Boltzmann transport, 2 runs (19 atoms, 4 bands): 3 s (20 irreducible k-points) and 3 s (35 irreducible k-points) on 4 vCPUs (AMD EPYC).", "Together these used 42 vCPU-minutes."]}}